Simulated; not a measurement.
{"formula": "BaSr3Ca2Mo2O12", "space_group": "R3m", "property": "second-order optical susceptibility", "method": {"name": "r²SCAN perturbation theory to third order, for the electrons at low frequency with the ions held", "program": "The DFT code, with our own scripts for the figures over directions", "known_error": "In our tests on 17 crystals with gaps over 1.5 eV in r²SCAN, a main entry was typically 15% from the one measured with infrared light and at worst 3 times it, in NaNO₂, and small entries were far rougher."}, "notes": ["The response has local fields but no excitons, and keeps r²SCAN's own gap, which is about 2.5 eV on its k-mesh, though a mesh can miss the band edges.", "d is half of χ⁽²⁾, in Voigt's notation with x along a and z along c. Symmetry, and Kleinman's at low frequency, gives the entries that aren't listed, and all change sign in the inverted crystal.", "A powder's d is Kurtz and Perry's root mean square over orientations, which ignores phase matching. The largest d is a size, without its sign.", "Miller's ratio is the powder's d over the cube of the mean linear susceptibility.", "The remaining notes are on the crystal's structure and ground state.", "The gap in r²SCAN is typically 20 to 30% too narrow, by our tests."], "caution": "Some of these results are doubtful; see the notes after them.", "values": {"powder_d_pm_per_V": 1.0, "largest_d_with_pump_and_harmonic_polarised_alike_pm_per_V": 2.34, "light_polarised_for_that_d": "along c", "d_pm_per_V": {"d33": -2.34, "d22": -0.42, "d31": 0.21}, "refractive_indices_for_light_polarised": {"across c": 2.082, "along c": 2.07}, "miller_ratio_pm_per_V": 0.027}, "structure": {"cell": {"a": 5.842, "c": 28.94}, "sites": [["Ba", "3a", 0, 0, -0.0011], ["Sr", "3a", 0, 0, 0.2416], ["Sr", "3a", 0, 0, 0.4948], ["Sr", "3a", 0, 0, 0.7472], ["Ca", "3a", 0, 0, 0.1242], ["Ca", "3a", 0, 0, 0.6242], ["Mo", "3a", 0, 0, 0.3753], ["Mo", "3a", 0, 0, 0.8747], ["O", "9b", 0.1568, 0.8432, 0.3394], ["O", "9b", 0.1559, 0.8441, 0.8376], ["O", "9b", 0.1798, 0.8202, 0.58], ["O", "9b", 0.1822, 0.8178, 0.0823]], "relaxed_in": "r²SCAN", "starting_structure": "a calculated one from the Materials Project"}, "ground_state": {"method": "r²SCAN", "program": "dft", "energy_above_hull_meV_per_atom": 52, "magnetic_order": "none"}, "notes_on_the_results": {"notes": ["A vibration at Γ is imaginary, at 169i cm⁻¹, so in r²SCAN the crystal would distort, unless zero-point motion or heat holds it. The values are for the structure as it stands."]}, "run_times": {"this_property": ["r²SCAN DFPT Raman tensors and χ⁽²⁾ with their ground state (20 atoms, 4×4×4 k-mesh, further k-points of its own for the field's response): 1.9 min on 16 vCPUs (AMD EPYC)."]}}